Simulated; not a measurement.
{"film": "amorphous Ga₂O₃", "defect": "one Cl in place of an O", "series": "Cl atoms in place of O in amorphous Ga₂O₃, from site to site", "method": "Plane-wave PAW DFT in our DFT code, at the one k-point (¼, ¼, ¼) and at the film's own fixed lattice. r²SCAN found the structures, with the middle of a smooth cutoff at 330 eV in the searches and then at 540 eV. HSE06, DD-PBE0 and HISS are single points at those structures, at 510 eV. DD-PBE0 has 1/ε∞ = 0.307 of exact exchange, by the film's calculated ε∞, and HISS is a double range-separated hybrid. An even number of electrons was relaxed without spin, and then tested for a lower magnetic state in r²SCAN, but not in the hybrids. \"HSE06, relaxed\" is no single point, but has each structure converged again in HSE06. At each charge DFT relaxed starting structures about the site. Where a first round of those gave a form of the wanted sort, with an even number of electrons, a learned potential proposed more. The lowest form of that sort was taken, which needn't be the lowest in the cell. Where hops were searched, it then settled, step by step, into any lower minimum that it reaches with its charge kept, either over less than 0.2 eV or, if that minimum is no hop away, by a way no higher than its lowest hop. The film wasn't annealed about it. At +1 it's the ion Cl⁻ at the chosen O's site, or within 2.5 Å of it. At −1, r²SCAN searched for a form that traps two further electrons on metals, of which one lies within 4.2 Å of that site or of the ion. Where there is none, or the level (+1/−1) lies over the conduction edge, it's a shallow donor as far as this search shows, and any such trap is at most metastable. Its starts had the ion at or beside its site, so that form and level are for an ion that has had no time to diffuse away. Parting into a neutral vacancy and a distant ion is often lower, and is estimated apart, where both were calculated. That adds the vacancy's formation energy to that of the added ion that is its cell's lowest in r²SCAN, with no interaction or barrier. Charge 0 wasn't searched, since all three traps of one electron that we tested gave it to the band in a larger cell. A formation energy has the Fermi level at the same method's conduction edge, counts Cl from ½Cl₂ and O from ½O₂ at rest, and has Kumagai and Oba's correction for a charge's images. A level (q/q′) is the Fermi level at which those charges' lowest forms tie. Unless they say otherwise, levels are counted from the same method's conduction edge in the perfect cell, with its atoms at rest, so a positive one is in the band. The valence edge is that cell's highest filled level, and a level under it means that the holes would rather be in the band. Two charges' forms may lie at different places, and what is calculated from both then includes the energy of that move. The edges are from a 2×2×2 mesh through Γ. Electrons that spread over more than a quarter of the atoms are the band's, and give no value. Atoms' charges and spins, lengths and harmonic wavenumbers are r²SCAN's, the last with all but the defect's own atoms held. A free energy adds the ideal gases, those atoms' modes and an O₂'s spin states, less the chosen O's three modes for each O of the film that those atoms include or replace, and no other change in the film's vibrations or edges. To see whether the glass itself had relaxed, each of r²SCAN's forms was undone and relaxed, which can miss a gain. A form one hop away wasn't, and may include one. It's the end of a hop that was recorded, and others may end lower. In, Ga and Zn count as bonded to O, F or N within 2.65, 2.35 and 2.5 Å, and to Cl within 0.35 more. Two anions are bonded within 2.1 Å, or 2.3 with Cl. A metal's count of O leaves out an added O₂. Its bond to O is broken or made if it passes that length by 0.15 Å on both sides. Coordinates are in Å from the middle of the defect's anions, or from the O that has most of a lone hole, as are a form's distances to the chosen site and to other forms. The film's change leaves out any atom that is added or taken out, with its bonds.", "film's_making": "The film is modelled by 8 cubic, periodic and stoichiometric cells of 180 atoms, with no surface and no hydrogen of their own. A learned potential cooled each from a melt, at 10 K/ps from 1,900 to 700 K, at no pressure. r²SCAN relaxed the cells to zero pressure, though a cube keeps a shear stress of about 1 GPa, and aged them: it put a vacancy (neutral, and +2) or a proton at each O, or a hydride beside each metal atom, relaxed, undid that and relaxed again, and kept any form that was over 0.04 eV lower with no O–O or metal–metal bond. A wider search can still find lower ones. A sputtered or ALD film isn't made so, and its structure may differ.", "known_errors": "At 30 sites of ten such defects in three compositions, r²SCAN's search was repeated with up to twice the starts and other random shakes. Of their 55 forms, 51 kept their energy within 0.05 eV. The other four differed by 0.3 to 0.5 eV (20 to 35% of r²SCAN's mean gap), two each way, so a search can miss a lower form. The two that fell were among the five traps beside F or Cl, so the level (+1/−1) may well be too high, there by 0.15 eV. In cells four times as large, relaxed again in r²SCAN at the lower cutoff and with no new search, 55 formation energies moved by 0.13 eV, and 39 levels by 0.12 (root mean squares; both about 9% of that gap). Those of charged added O, of two holes and of two trapped electrons moved by up to 0.5. At the same structures, 16 r²SCAN levels differed in VASP by 0.04 eV, and 47 formation energies by 0.08 (root mean squares; 3 and 6% of that gap). At 15 sites this defect's formation energy at +1 was higher there, by 0.13 eV (9%) on average, for a reason that we haven't traced. From each method's conduction edge, 27 two-electron levels of added O, and of N, F or Cl in an O's place, lay on average 0.60 eV higher in r²SCAN than in the RPA with G₀W₀'s edge, and 0.42 higher in HSE06 (20 and 14% of G₀W₀'s gap). DD-PBE0's and HISS's differed from the RPA's by 2 and 4% of it (root mean squares).", "lab_check": "No energy or level of this defect in an amorphous film was compared with a measurement, so those and their trends with composition are unchecked. In crystals, the enthalpies of making ZnCl₂, GaCl₃ and InCl₃ from their metals' oxides and Cl₂, with O₂ given off, were compared with measured ones, at 298 K and with r²SCAN's harmonic modes. HSE06's were 0.06 eV off for each Cl (a root mean square; 25% of these small enthalpies), within our bar of 0.2 eV, r²SCAN's 28%, DD-PBE0's 24% and HISS's 9%. HSE06's changes between metals were off by 12% of the measured changes, within our bar of 50%. None has dispersion, which would lower these open crystals, so errors may cancel there. HSE06's gap of amorphous InGaZnO₄ is 21% under measured ones, and DD-PBE0's and HISS's are 8 to 9% over.", "cell": {"atoms": "Ga72 O108", "side_Å": 12.74, "film's_density_g/cm³": 5.26}, "site": "cell 3, site 104 (Ga3), an O that was chosen at random, apart from its cell's others", "that_O_in_the_perfect_film": {"its_metals_(and_how_many_O_each_has)": "Ga at 1.81 Å (5 O), Ga at 1.87 Å (5 O), Ga at 1.92 Å (5 O)", "Bader_charge_e": -1.32, "electron's_potential_energy_over_the_mean_at_O_eV": -0.03, "atoms_within_3.5_Å_of_it_xyz": "O 0.00 0.00 0.00; Ga -0.40 -1.18 -1.32; Ga 1.57 -0.63 0.78; Ga -0.98 1.34 0.96; O 0.67 0.11 2.40; O 1.43 -1.98 -0.67; O 0.59 2.52 0.52; O -1.97 -0.17 1.84; O -2.01 -0.34 -2.01; Ga -0.67 -1.28 2.49; O -2.21 1.84 -0.37; O 0.10 1.47 -2.66; Ga 0.52 2.73 -1.37; O 3.09 0.30 0.32; O 0.58 -1.09 -2.96; O -0.45 -2.88 1.54; O -1.30 -2.81 -1.23"}, "cell's_gap_eV": {"r²SCAN": 2.41, "HSE06": 3.58, "DD-PBE0": 4.88, "HISS": 4.64, "HSE06, relaxed": 3.61}, "calculated_static_permittivity_in_the_correction": 11.1, "charges": [{"charge": "+1", "starting_structures": "35", "it_is": "a chloride ion", "its_anions": [{"atom": "Cl", "its_metals_(and_how_many_O_each_has)": "Ga at 2.14 Å (3 O), Ga at 2.40 Å (4 O), Ga at 2.60 Å (5 O)", "Bader_charge_e": -0.62}], "from_the_chosen_site_Å": 0.25, "film's_change": {"furthest_move": "O by 1.49 Å", "move_over_0.5_Å": "12 O and 6 Ga", "bonds_broken": "6 Ga–O", "bonds_made": "6 Ga–O"}, "atoms_within_3.5_Å_xyz": "Cl 0.00 0.00 0.00; Ga -0.72 -1.30 -1.53; Ga 1.89 -1.12 0.97; Ga -1.26 1.67 1.56; O 0.32 2.52 0.61; O 0.87 -0.64 2.50; O 1.51 -2.25 -0.52; O -1.90 -0.19 2.20; O -0.08 1.38 -2.56; O -2.20 -0.31 -1.99; Ga 0.34 2.67 -1.30; O -2.51 1.63 0.11; Ga -0.71 -1.60 2.47; O 3.07 0.18 0.42; O 0.48 -1.28 -2.92", "its_own_atoms'_wavenumbers_cm⁻¹": [387, 284, 161], "formation_energy_eV": {"r²SCAN": 4.07, "HSE06": 4.35, "DD-PBE0": 4.8, "HISS": 4.66, "HSE06, relaxed": 4.37}, "of_which_the_images'_correction_in_r²SCAN_eV": 0.06, "to_add_for_a_free_energy_eV": {"against": "1 bar of Cl₂ and 0.2 bar of O₂"}}, {"charge": "−1", "starting_structures": "52, of which 20 shared their charge with a band, or had no bond to hold it", "it_is": "a chloride ion, with two electrons trapped near it", "its_anions": [{"atom": "Cl", "its_metals_(and_how_many_O_each_has)": "Ga at 2.20 Å (4 O), Ga at 2.38 Å (3 O), Ga at 2.50 Å (5 O), Ga at 2.52 Å (4 O)", "Bader_charge_e": -0.64}], "trapped_electrons": {"of_the_highest_filled_level": "Ga with 3 O has 23% (and gains 0.65 e), Ga with 3 O has 18% (and gains 0.53 e)", "closest_of_those_metals": "Ga–Ga at 2.37 Å, against 2.89 in the perfect film"}, "from_the_chosen_site_Å": 0.8, "film's_change": {"furthest_move": "O by 0.84 Å", "move_over_0.5_Å": "4 O and 1 Ga", "bonds_broken": "3 Ga–O", "bonds_made": "1 Ga–O"}, "atoms_within_3.5_Å_xyz": "Cl 0.00 0.00 0.00; Ga -0.74 -1.83 -0.96; Ga 1.07 -1.12 1.82; Ga -1.32 1.07 1.84; Ga 0.09 2.34 -0.94; O 0.01 2.42 1.02; O -0.31 1.16 -2.43; O 0.87 -2.66 -0.25; O 2.64 -0.25 0.96; O 0.29 0.46 2.79; O -2.36 -0.81 -1.48; O -2.57 1.36 0.37; O 0.20 -1.56 -2.58; Ga 2.97 0.55 -0.71; O 1.99 2.12 -1.23; O -2.27 -0.66 2.32; O 2.58 -0.65 -2.07; Ga 1.19 0.13 -3.19; Ga -0.94 -1.99 2.71", "its_own_atoms'_wavenumbers_cm⁻¹": [373, 300, 194], "trapped_electrons'_Kohn–Sham_level_from_the_conduction_edge_eV": {"r²SCAN": -0.68, "HSE06": -1.37, "DD-PBE0": -2.49, "HISS": -1.99, "HSE06, relaxed": -1.4}, "formation_energy_eV": {"r²SCAN": 4.81, "HSE06": 4.69, "DD-PBE0": 4.22, "HISS": 4.6, "HSE06, relaxed": 4.66}, "of_which_the_images'_correction_in_r²SCAN_eV": 0.12, "to_add_for_a_free_energy_eV": {"against": "1 bar of Cl₂ and 0.2 bar of O₂"}}], "between_the_charges'_forms_in_r²SCAN_Å": {"+1 and −1": 0.6}, "levels_from_the_conduction_edge_eV": {"(+1/−1)": {"r²SCAN": 0.37, "HSE06": 0.17, "DD-PBE0": -0.29, "HISS": -0.03, "HSE06, relaxed": 0.14}}, "stablest_of_these_charges_at_the_conduction_edge,_before_any_hop": {"r²SCAN": "+1", "HSE06": "+1", "DD-PBE0": "−1", "HISS": "−1", "HSE06, relaxed": "+1"}, "those_methods_agree_on_it": false, "formation_energy_of_this_site's_bare_vacancy,_before_any_settling_elsewhere,_by_charge_eV": {"+2": {"r²SCAN": 4.94, "HSE06": 5.23, "DD-PBE0": 6.4, "HISS": 6.32, "HSE06, relaxed": 5.28}, "0": {"r²SCAN": 4.23, "HSE06": 4.09, "DD-PBE0": 4.24, "HISS": 4.61, "HSE06, relaxed": 4.09}}, "energy_of_filling_it_from_½Cl₂,_with_electrons_at_the_conduction_edge_eV": {"from charge 0 to +1": {"r²SCAN": -0.16, "HSE06": 0.26, "DD-PBE0": 0.56, "HISS": 0.06, "HSE06, relaxed": 0.29}, "from charge +2 to +1": {"r²SCAN": -0.88, "HSE06": -0.89, "DD-PBE0": -1.6, "HISS": -1.66, "HSE06, relaxed": -0.91}}, "if_it_parts_into_that_vacancy_and_a_distant_ion": {"added_ions_compared_in_this_cell": 1, "formation_energy_of_the_lowest_at_−1_eV": {"r²SCAN": -0.84, "HSE06": -0.69, "DD-PBE0": -1.29, "HISS": -1.19, "HSE06, relaxed": -0.72}, "its_sum_with_the_neutral_vacancy's_eV": {"r²SCAN": 3.39, "HSE06": 3.39, "DD-PBE0": 2.95, "HISS": 3.42, "HSE06, relaxed": 3.37}, "that_sum_over_the_searched_form_at_−1_eV": {"r²SCAN": -1.42, "HSE06": -1.3, "DD-PBE0": -1.27, "HISS": -1.18, "HSE06, relaxed": -1.29}, "level_(+1/−1)_with_that_sum,_from_the_conduction_edge_eV": {"r²SCAN": -0.34, "HSE06": -0.48, "DD-PBE0": -0.92, "HISS": -0.62, "HSE06, relaxed": -0.5}}, "notes": ["At charge +1, this is the form into which it settled while its hops were searched, 0.27 eV under the first search's lowest in r²SCAN. ", "At charge +1, the film doesn't go back once the defect is undone, but in r²SCAN stays 0.91 eV over where it began.", "In r²SCAN, HSE06 and relaxed HSE06 it's a shallow donor here, unless the ion can leave its site behind, and this form at −1 is at most metastable."], "note_on_the_runs": "A run of rough relaxations has up to four, with the time of all and the steps of the longest.", "run_times": ["rough r²SCAN relaxations of a search, in our DFT code, 41 runs (180 atoms): 143 to 2,955 s each on 4 vCPUs (AMD EPYC, Intel Xeon).", "relaxations with a learned potential, and not DFT (180 atoms): 8 s on one shared H100.", "r²SCAN relaxation and single point, in our DFT code, 6 runs (180 atoms): 205 to 323 s each on 8 vCPUs (AMD EPYC, Intel Xeon).", "single points in HSE06, DD-PBE0, HISS, with the search for lower states, in our DFT code, 3 runs (180 atoms): 38 to 40 s each on one H100.", "HSE06 relaxation and single point, in our DFT code, 3 runs (180 atoms): 21 to 34 s each on one H100.", "r²SCAN force constants by finite differences, in our DFT code, 4 runs (180 atoms): 187 to 317 s each on 8 vCPUs (AMD EPYC, Intel Xeon).", "the molecule Cl₂ in each method, with its modes, in our DFT code (2 atoms): 120 s on 8 vCPUs (AMD EPYC).", "the molecule O₂ in each method, in our DFT code (2 atoms): 46 s on one H200.", "rough r²SCAN relaxations of a search, in our DFT code (180 atoms): 42 s on 8 vCPUs (AMD EPYC).", "single points in HSE06, DD-PBE0, HISS, with the search for lower states, in our DFT code (180 atoms): 44 s on one H200.", "HSE06 relaxation and single point, in our DFT code (180 atoms): 22 s on one H200.", "single points in r²SCAN, HSE06, DD-PBE0, HISS, with the search for lower states, in our DFT code (180 atoms): 117 s on one H200.", "single points in HSE06, with the search for lower states, in our DFT code (180 atoms): 40 s on one H200."]}